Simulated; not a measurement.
{"formula": "Sc2Ni2Sn", "space_group": "Cmmm", "property": "Bader charges", "method": {"name": "r²SCAN, with Bader's analysis of the density", "program": "our DFT code", "known_error": "In our tests on over 100 crystals, our DFT code's and VASP's mean charges of an element differed by 0.01 e in the median, and by about 0.3 e at most, in perchlorates, where our DFT code's match a calculation with all the electrons."}, "notes": ["A Bader charge is not an oxidation state: in a salt it's usually smaller, and in an alloy it also counts how the atoms share the space.", "Our own script averages the atoms' charges, and gives any maximum of the density on a bond between two like atoms of a non-metal or metalloid to those atoms.", "Electrons between the atoms, as in an electride, count as an atom's unless the density has a maximum there.", "The values leave out spin–orbit coupling."], "structure": {"cell": {"a": 3.893, "b": 13.369, "c": 3.329}, "sites": [["Sc", "4i", 0, 0.1401, 0], ["Ni", "4j", 0, 0.3044, 0.5], ["Sn", "2c", 0.5, 0, 0.5]], "relaxed_in": "r²SCAN", "starting_structure": "a calculated one from the Alexandria database"}, "values": {"mean_charges_e": {"Sc": 1.53, "Ni": -1.07, "Sn": -0.92}, "mean_basin_volumes_Å3": {"Sc": 11.3, "Ni": 17.4, "Sn": 29.2}}, "ground_state": {"method": "r²SCAN", "program": "our DFT code", "energy_above_hull_meV_per_atom": 20, "magnetic_order": "none"}, "notes_on_the_results": {"notes": ["The remaining notes are on the crystal's structure and ground state.", "Another structure of this formula, a measured one (COD 1539766) in space group P4/mbm, lies 7 meV per atom below the crystal."]}, "run_times": {"this_property": ["Our DFT code, r²SCAN single point with Bader charges (5 atoms, 1,080 k-points): 33 s on 4 vCPUs (Intel Xeon)."]}}